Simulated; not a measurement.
{"formula": "Ca2La2Ru", "space_group": "P4/mmm", "property": "optical response and colour of a metal", "method": {"name": "r²SCAN", "program": "dft", "known_error": "In our tests on 21 metals, its reflectance near 633 nm missed the measured one by 4 percentage points in the median, but by 19 to 28 in copper, TiN and AuAl₂, and in an earlier test by 38 in VN."}, "notes": ["The spectrum is that of independent particles, without local fields or spin–orbit coupling. The free electrons' damping isn't calculated, but taken as 0.1 eV. The transitions between bands are smeared by 0.1 eV, and their lifetimes, which would smooth peaks and dips, are left out.", "A reflectance is a flat surface's at normal incidence, and the colour is that of its mirror reflection in daylight. They and ε are means over polarisations. The film is free-standing and has that mean ε, and the sunlight is AM1.5G. The sphere is far smaller than the wavelength, and a value for a range is a mean over photon energy. The dip is the lowest clear local minimum from 390 to 750 nm, and its place is only rough.", "r²SCAN misplaces the f levels of La, so the transitions from or to them are unreliable.", "The lowest plasmon is taken as the first energy at which ε₁ rises through zero with an ε₂ under 2, or under 5 if that zero is sharp. The strongest peak of energy loss can lie far higher. Over 8 eV ε₁ often grazes zero, so the plasmon can be many eV wide, and another zero could have counted. Its energy hasn't been tested against measurement."], "structure": {"cell": {"a": 5.454, "c": 5.995}, "sites": [["Ca", "1a", 0, 0, 0], ["Ca", "1c", 0.5, 0.5, 0], ["La", "2e", 0, 0.5, 0.5], ["Ru", "1b", 0, 0, 0.5]], "relaxed_in": "r²SCAN", "starting_structure": "a calculated one from the Alexandria database"}, "values": {"unscreened_plasma_energy_of_free_electrons_eV": 2.81, "least_unscreened_plasma_energy_over_polarisations_eV": 2.54, "polarisation_of_plasmon_and_onset": "across c", "lowest_plasmon_eV": 10.3, "interband_onset_eV": null, "reflectance_percent": {"450 nm": 48, "550 nm": 59, "633 nm": 60, "650 nm": 60}, "permittivity_at_633_nm": {"ε1": -4.8, "ε2": 15}, "dip_in_reflectance": {"wavelength_nm": 400, "reflectance_percent": 42}, "interband_ε2": {"0.5 eV": 57, "0.75 eV": 40, "1 eV": 33, "1.25 eV": 22, "1.5 eV": 20, "2 eV": 15, "3 eV": 7.8, "5 eV": 4.3}, "plasmonic_quality_−ε1/ε2_at_633_nm": 0.31, "colour_CIELAB": {"L*": 81, "a*": -2, "b*": 10, "C*": 10}, "sunlight_absorbed_by_an_opaque_piece_percent": 40, "daylight_through_a_10_nm_film_percent": 32, "width_of_hyperbolic_range_eV": 0.0, "absorption_of_a_small_sphere_in_water_um2_per_um3": {"400 to 700 nm": 28, "700 to 1350 nm": 6.3}, "mean_interband_ε2_from_800_to_2500_nm": 32}, "ground_state": {"method": "r²SCAN", "program": "dft", "energy_above_hull_meV_per_atom": 49, "magnetic_order": "none"}, "notes_on_the_results": {"notes": ["The free electrons' plasma energy is 2.81 eV (2.9 across c and 2.5 along c). The plasmon is given for light polarised across c, where the crystal conducts best. That polarisation's ε₁ first rises through zero at 1.40 eV, but with an ε₂ of 19 that is too damped to count as a plasmon. The lowest zero that is sharp, or has little loss, is the plasmon at 10.30 eV.", "Up to 8 eV, the mean ε₂ of the transitions between bands has local peaks of 4.3 at 5.0 eV and 3.2 at 6.3 eV. For light polarised across c, the ε₂ of the transitions between bands is already over 1 at 0.3 eV, the lowest energy that is looked at, so no onset is given. A clear window, in which it stays under 1 just above the plasmon, is looked for only where the plasmon lies under 5 eV.", "At 633 nm, by axis, ε is −3.1 + 19i across c and −8.2 + 7.5i along c. Depending on the polarisation, it reflects 56% across c and 67% along c, a contrast of 10 points by the unrounded values.", "Between 0.5 and 5 eV, a small sphere of it in water absorbs with its most prominent peak at 4.43 eV, where its cross-section for each volume is 111 μm² per μm³ and ε is −3.7 + 4.0i for the polarisation that absorbs most. The sphere's plasmon needs ε₁ near −3.5 and a small ε₂.", "From 5.24 eV to 6.29 eV, ε₁ is negative for one polarisation and positive for another, and that is the widest of several such stretches. But to count as hyperbolic it has to be larger in size than ε₂ in both, and no such range is 0.05 eV wide. Within that stretch it comes nearest at 6.04 eV, where ε is −2.0 + 2.5i across c and 1.6 + 2.8i along c."]}, "run_times": {"this_property": ["r²SCAN single point with independent-particle optics (5 atoms, 320 k-points, 80-point k-mesh for the optics, 117 bands, k·p interpolation between the k-points): 45 s on 4 vCPUs (AMD EPYC)."]}}